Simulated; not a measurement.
{"formula": "NaBa2CuO4", "space_group": "P4/mmm", "property": "refractive index and optical absorption", "method": {"name": "r²SCAN by independent particles, moved to HSE06's gap, without excitons, local fields, phonons or spin–orbit coupling", "program": "dft"}, "notes": ["The onsets share the error of HSE06's gap. In our one test on a compound with trivalent Cu, Ag or Au, the mixed-valent AgO, HSE06's gap was a few tenths of an eV narrower than the measured one, though it often overstates other metals' gaps between d levels.", "The remaining notes are on the crystal's structure and ground state.", "In our tests on oxides and fluorides of Cu or Ag that is beyond divalent, the gap in r²SCAN was typically 45 to 65% narrower than HSE06's, which may itself be too wide."], "caution": "Some of these results are doubtful; see the notes after them.", "structure": {"cell": {"a": 5.874, "c": 3.694}, "sites": [["Na", "1a", 0, 0, 0], ["Ba", "2e", 0, 0.5, 0.5], ["Cu", "1c", 0.5, 0.5, 0], ["O", "4j", 0.275, 0.275, 0]], "relaxed_in": "r²SCAN", "starting_structure": "a calculated one, made by putting other elements into a structure from the Materials Project or the Crystallography Open Database and relaxing it with the learned potential PET-OMat"}, "values": {"refractive_index_at_long_wavelengths": 2.05, "electronic_permittivity": 4.19, "refractive_index_at_589_nm": 2.17, "refractive_index_at_589_nm_by_polarisation": {"across c": 2.28, "along c": 1.93}, "birefringence_at_long_wavelengths": 0.245, "birefringence_at_589_nm": 0.352, "abbe_number": null, "onset_of_direct_absorption_at_1_per_μm_eV": 2.72, "onset_above_band_gap_eV": 0.6, "onset_of_direct_absorption_at_10_per_μm_eV": 3.07, "direct_absorption_at_589_nm_per_μm": 0, "efficiency_of_an_ideal_solar_cell_0.5_μm_thick_by_direct_absorption_percent": 7.4}, "ground_state": {"method": "r²SCAN", "program": "dft", "energy_above_hull_meV_per_atom": 28, "magnetic_order": "none"}, "notes_on_the_results": {"notes": ["The shift to HSE06's gap, of 1.23 eV, is probably set by d or f levels. It would then be false for the other transitions, and this spectrum far from the real one.", "Every transition is moved up by 1.23 eV, which makes the least direct gap 2.41 eV, as in HSE06. The band gap in HSE06 is 2.12 eV, and without phonons nothing is absorbed between the two.", "The transition across r²SCAN's least direct gap, at M, is forbidden or nearly so: its Kane energy 2|p|²/m is under 0.01 eV. The first transition at that point whose mean Kane energy is 1 eV or more lies 2.32 eV higher.", "Direct absorption that is under 1 per μm, but can still matter in a thick piece, begins at the least direct gap of 2.41 eV.", "Some polarisation reaches 1 per μm at 2.67 eV, and at 2.91 eV all of them do, a spread of 0.23 eV. By axis, it is first reached at 2.67 eV across c and 2.91 eV along c.", "Up to 9 eV, the mean ε₂, smoothed by 0.1 eV, has peaks of 3.3 at 3.6 eV, 5.1 at 5.1 eV and 1.1 at 6.6 eV.", "The mean index rises by 0.1483 from 656 to 486 nm, for an Abbe number of 7.9, which doesn't count, since the crystal absorbs at or near those wavelengths.", "Sunlight (AM1.5G) offers 12.1 mA/cm² above the band gap of 2.12 eV, of which a film 500 nm thick on a mirror, with no reflection at its front, absorbs 4.5 by direct transitions. With only the radiative loss of a perfect absorber with that gap, a film's efficiency would be 7.4%. That is as uncertain as the absorption near the edge.", "The shift exceeds the gap that it corrects, so the strength of the absorption near the edge is uncertain.", "If this gap lies between the filled and the empty d levels of Cu, HSE06 may overstate it, since in pyrite it sets such levels over 1 eV farther apart than GW does (Zhang and Jiang, 2021, Front. Chem. 9, 747972). The onsets would then be too high, and the index too low.", "In hindsight, the test on AgO probably shows no error of HSE06's.", "The remaining notes are on the crystal's structure and ground state.", "The crystal lies 28 meV per atom above another structure of this formula, one from our own calculations in space group I4/mmm."], "on_the_method": {"known_error": "In our test on pyrite, in which so large a shift was set by d levels, this method put the edge of absorption over 1 eV too high."}}, "run_times": {"this_property": ["HSE06 single point (8 atoms, 128 k-points): 13 s on 16 vCPUs (Intel Xeon).", "r²SCAN single point with independent-particle optics (8 atoms, 250 k-points, 73 bands, k·p interpolation between the k-points): 32 s on 4 vCPUs (AMD EPYC).", "r²SCAN single point with independent-particle optics (8 atoms, 250 k-points, 1 k-point for the optics, 22 empty bands): 10 s on 4 vCPUs (AMD EPYC).", "Together these used 6.3 vCPU-minutes."]}}